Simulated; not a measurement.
{"formula": "Pt3Ag", "space_group": "Pm-3m", "property": "dilute substitutional solute", "of": {"solute": "Sn"}, "method": {"name": "r²SCAN supercell, relaxed in a fixed cell and corrected for its strain", "program": "dft", "known_error": "In pure non-magnetic metals, plain r²SCAN missed 22 measured heats of solution by 0.13 eV on average and up to 0.5, 32 changes of volume by 0.6 Å³ and up to 3.8, with transition metals' the worst, and 18 bindings with a vacancy by 0.07 eV and up to 0.2, and all three heats at saturation were 0.3 to 0.7 eV too high; no compound was checked."}, "notes": ["One atom of Sn took the place of one of Ag or Pt in a supercell of 48 atoms that repeats every 9.7 Å, and the atoms were relaxed in the fixed cell. Each of two unlike sites was calculated.", "The values leave out spin–orbit coupling.", "The remaining notes are on the crystal's structure and ground state.", "A real form can lie above another if it is made at high pressure or temperature. DFT can also misrank two forms, as r²SCAN puts rutile above anatase, and hcp Co above bcc."], "caution": "The crystal's structure or ground state is in some doubt; see the notes after the results.", "values": {"replaces": "Ag", "heat_of_solution_from_its_element_eV": -1.54, "chemical_potential_of_the_replaced_atom_for_that_heat_from_its_element_eV": -0.16, "heat_of_solution_at_saturation_eV": 0.03, "change_of_volume_Å3_per_solute_atom": 2.6}, "structure": {"cell": {"a": 3.968}, "sites": [["Pt", "3c", 0, 0.5, 0.5], ["Ag", "1a", 0, 0, 0]], "relaxed_in": "r²SCAN", "starting_structure": "a calculated one from the Materials Project"}, "ground_state": {"method": "r²SCAN", "program": "dft", "energy_above_hull_meV_per_atom": 44, "magnetic_order": "none"}, "notes_on_the_results": {"notes": ["Its heat of solution on Ag is −1.54 eV, counted from grey Sn (space group Fd-3m), so dissolving it gives off heat. By these energies the host lies above a mixture of other phases, and so can't grow in equilibrium. The conditions that those would set stand in for its growth, with a chemical potential, counted from the element at 0 K, of −0.16 eV for Ag. The heat would be −0.94 eV on Pt. At saturation the heat on Ag is 0.03 eV, with chemical potentials, counted from the elements at 0 K, of −1.57 eV for Sn and −0.16 eV for Ag, in equilibrium with elemental Pt, solid PtAg from the Materials Project and solid Pt₃Sn from the Materials Project. With little or no cost even then, it may dissolve far beyond the dilute limit, or form a compound that isn't listed. The host lies 44 meV per atom above its competing phases of other formulas, and is taken as level with them for the chemical potentials, which is a convention: setting them by the host and some of those phases could move a heat by many times that much. r²SCAN puts grey tin about 0.1 eV too low beside the metal, which raises a heat that is counted from it.", "With the Sn on Ag, relaxing moves the nearest atoms: 12 Pt by under 0.01 Å. The Sn stays on the site, and as nearest neighbours has 12 Pt at 2.81 Å. By the cell's stress and the host's bulk modulus, each atom of Sn would swell the crystal by 2.6 Å³, or 17% of a mean atom's volume. This state has no moments, and no run started with one on the solute.", "On Pt the Sn would change the volume by +4.7 Å³, and has 8 Pt at 2.80 Å and 4 Ag at 2.85 Å.", "No site between the atoms was calculated. Each cell was relaxed again after the Sn had been pushed 0.3 Å off its place, so that no symmetry could hold it. That gained no more than 0.02 eV. A lower form may still have been missed. Zero-point motion and the entropy of vibrations are left out.", "The remaining notes are on the crystal's structure and ground state.", "Another structure of this formula, one from Alexandria in space group R-3m, lies 16 meV per atom below the crystal."]}, "run_times": {"this_property": ["Choice of a supercell: 3 s on 16 vCPUs (AMD EPYC).", "r²SCAN single point (4 atoms, 2,304 k-points): 14 s on 4 vCPUs (AMD EPYC 9R45).", "r²SCAN single point, 2 runs (4 atoms, 2,304 k-points): 33 to 37 s each on 4 vCPUs (Intel Xeon).", "r²SCAN single point, 4 runs (48 atoms): from 50 s (3×3×3 k-mesh, spin-polarised) to 3.1 min (192 k-points) on 16 vCPUs, summing to 7.0 min.", "r²SCAN relaxation in a fixed cell, 6 runs (48 atoms, 3×3×3 k-mesh): from 42 s to 97 s (both of those: 4 steps) on 16 vCPUs (Intel Xeon), summing to 5.8 min.", "Together these used 3.5 vCPU-hours.", "Its runs, timed or not, include those on the perfect crystal, but not any shared ones behind its elements' energies and its competing phases."]}}